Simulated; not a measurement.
{"formula": "Cs3NaIn2Br6", "space_group": "C2/m", "property": "effective masses", "method": {"name": "r²SCAN+rVV10 without spin–orbit coupling or phonons, as the bare bands' conductivity masses, averaged over each edge's carriers at 300 K", "program": "The DFT code and BoltzTraP2 26.3.1", "known_error": "In our tests against HSE06 with spin–orbit coupling, r²SCAN's mean masses were 8% off for the electrons of 12 semiconductors and 13% off for the holes of nine, which were mostly too light."}, "notes": ["A carrier's mass is the harmonic mean over directions.", "The distance to the next band is the least at one k-point, among the states within 0.1 eV of the edge.", "Spin–orbit coupling on its heavy atoms can change the masses markedly.", "Coordinates of k are in the reciprocal axes of the conventional cell.", "The remaining notes are on the crystal's structure and ground state.", "The gap of a halide in r²SCAN+rVV10 is typically 25 to 35% too narrow, by our tests."], "structure": {"cell": {"a": 8.365, "b": 14.321, "c": 8.236, "beta": 109.46}, "sites": [["Cs", "2a", 0, 0, 0], ["Cs", "4g", 0, 0.3231, 0], ["Na", "2d", 0, 0.5, 0.5], ["In", "4h", 0, 0.1637, 0.5], ["Br", "4i", 0.2618, 0, 0.7229], ["Br", "8j", 0.2244, 0.3438, 0.7079]], "relaxed_in": "r²SCAN+rVV10", "starting_structure": "a calculated one from the Alexandria database"}, "values": {"electron_mass_mₑ": 0.65, "electron_masses_by_direction_mₑ": {"at 7° from a": 0.55, "along b": 0.56, "at 7° from the normal to the ab plane": 1.0}, "electron_density_of_states_mass_mₑ": 0.65, "effective_density_of_conduction_states_at_300_K_per_cm3": 1.3e+19, "conduction_bottom_at": "zone-boundary point k = (0, 0, 0.5)", "distance_to_the_next_conduction_band_eV": 1.07, "hole_mass_mₑ": 2.7, "hole_masses_by_direction_mₑ": {"at 12° from a": 1.6, "along b": 2.6, "at 12° from the normal to the ab plane": 10}, "hole_density_of_states_mass_mₑ": 4.1, "effective_density_of_valence_states_at_300_K_per_cm3": 2.1e+20, "valence_top_at": "near k = (0.07, 0, −0.28)", "distance_to_the_next_valence_band_eV": 0.13}, "ground_state": {"method": "r²SCAN+rVV10", "program": "dft", "energy_above_hull_meV_per_atom": 85, "magnetic_order": "none"}, "run_times": {"this_property": ["r²SCAN+rVV10 single point with band energies, 5 runs (12 atoms, 3×3×3 k-mesh): from 7 s (bands at 39 k-points) to 44 s (bands at 320 k-points) on 16 vCPUs, summing to 2.4 min.", "r²SCAN+rVV10 single point with band energies (12 atoms, 3×3×3 k-mesh, bands at 1 k-point): 5 s on 4 vCPUs (AMD EPYC).", "BoltzTraP2, band interpolation and Boltzmann transport (12 atoms, 3 bands, 471 irreducible k-points): 4 s on 4 vCPUs (Intel Xeon).", "Together these used 39 vCPU-minutes."]}}